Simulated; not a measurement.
{"guest": "Ru", "face": "Rh(100)", "about": "Ru in place of Rh, from the face inwards. That bears on whether it gathers at the face of a growing film of Rh, or is buried in it.", "method": "Plane-wave PAW DFT in VASP 6.6.1, with its usual datasets at 450 eV. rev-vdW-DF2 made the structures, from the proposals of the learned potential PET-MAD. RPBE, BEEF-vdW and r²SCAN+rVV10 are single points on those, with all lengths scaled to each one's own lattice. The face is an ideal one, in a small cell with no other defect, and energies are electronic unless they say otherwise. The slab is Rh48, 9.4 Å thick with its lowest 16 atoms held, in a cell of 0.58 nm² by 23 Å. Its k-mesh is 3×3 for structures and 5×5 for energies, which are extrapolated from a Gaussian smearing of 0.2 eV, and have a dipole correction. The slab's runs have no spin, and each state was tested for a magnet from one start in rev-vdW-DF2. Against rev-vdW-DF2's, lengths are +1.2% in RPBE, +1.2% in BEEF-vdW, -0.3% in r²SCAN+rVV10. The guest is counted from solid Ru, and the atom that it replaces from solid Rh.", "search": "One Rh atom was replaced in each of 3 of its planes. At each site, PET-MAD relaxed 32 starts up to 1.5 Å off the site, and DFT the lowest one or two that stayed within 2.4 Å of it and left the other atoms on theirs. Any structure in which whole planes of the film had slid was set aside, even if lower, since these values are for the unfaulted film. The guest may be lower between the atoms, on top of the face, or where a neighbour has filled the site, none of which is sought here, and nor is any barrier.", "known_errors": ["Our check against measurements, mostly quoted ones, had only lone atoms in pure metals, with no halogen and only two on a lattice site. It added the interstitials' zero-point energies. For the deepest H's energy against the enthalpy of solution in the bulk, in 14 cases (H), rev-vdW-DF2 was off by a mean 0.11 eV (24% of their mean size), and by 21% in the changes between them, which met our mark. The first figure is 42% in RPBE, 52% in BEEF-vdW and 23% in r²SCAN+rVV10. For the face's state against the deepest, beside the enthalpy of segregation, in 15 cases (C, S, Si and H), rev-vdW-DF2 was off by a mean 0.29 eV (23% of their mean size), and by 56% in the changes between them, which missed our mark. The first figure is 25% in RPBE, 25% in BEEF-vdW and 30% in r²SCAN+rVV10. Those on a lattice site were off by 0.70 eV (50%) and 0.75 eV (79%), against measurements that we had marked beforehand as weak.", "In random samples, the differences between a case's states and tops moved by a mean 0.01 eV (1% of their mean size) and at most 0.10 eV, in 174 cases, with two more k-points each way in rev-vdW-DF2. Lone atoms' formation energies then moved by a mean 0.01 eV (1% of their mean size) and at most 0.14 eV, in 171 cases. The Bader charges' grid wasn't tested.", "Our DFT code, a second code with its own datasets, differed on the energies between states and tops by a mean 0.02 eV (1% of their mean size) and at most 0.14 eV, in 122 cases, and in r²SCAN+rVV10 by a mean 0.02 eV (1% of their mean size) and at most 0.15 eV, in 122 cases. It didn't repeat the formation energies.", "On lattice sites, a larger slab moved those differences in rev-vdW-DF2 by a mean 0.11 eV (13% of their mean size) and at most 0.53 eV, in 18 cases, and the formation energies by a mean 0.09 eV (5% of their mean size) and at most 0.59 eV, in 20 cases.", "Between the atoms, a larger slab moved those differences in rev-vdW-DF2 by a mean 0.08 eV (4% of their mean size) and at most 0.37 eV, in 9 cases, and the formation energies by a mean 0.05 eV (4% of their mean size) and at most 0.20 eV, in 9 cases.", "With three times the starts, on the same potential, 1 of 119 states and 1 of 15 tops were new or over 0.05 eV lower."], "sites": [{"site_under_the_outermost_atoms_Å": 0.0, "the_guest_lies": "in the site", "formation_energy_eV": {"rev-vdW-DF2": 0.44, "RPBE": 0.46, "BEEF-vdW": 0.47, "r²SCAN+rVV10": 0.47, "range": "0.03 eV, 7% of their mean size", "signs": "agree"}, "energy_over_that_at_3.7_Å_eV": {"rev-vdW-DF2": 0.38, "RPBE": 0.39, "BEEF-vdW": 0.4, "r²SCAN+rVV10": 0.39, "range": "0.02 eV, 5% of their mean size", "signs": "agree"}, "in_rev-vdW-DF2": {"move_off_the_site_Å": 0.05, "height_over_the_clean_face's_outermost_atoms_Å": -0.05, "nearest_neighbours_Å": {"Rh": [2.6, 2.6, 2.6, 2.6, 2.66, 2.66, 2.66, 2.66]}, "bader_charge_e": 0.15, "largest_move_of_a_film_atom_Å": 0.03, "it_and_its_neighbours_Å": "Ru 0.00 0.00 -0.05; Rh 0.00 -1.90 -1.83; Rh -1.90 0.00 -1.83; Rh 1.90 0.00 -1.83; Rh 0.00 1.90 -1.83; Rh -1.88 -1.88 0.00; Rh 1.88 -1.88 0.00; Rh -1.88 1.88 0.00; Rh 1.88 1.88 0.00"}}, {"site_under_the_outermost_atoms_Å": 1.8, "the_guest_lies": "in the site", "formation_energy_eV": {"rev-vdW-DF2": -0.07, "RPBE": -0.06, "BEEF-vdW": -0.05, "r²SCAN+rVV10": -0.06, "range": "0.02 eV, of values near zero", "signs": "agree"}, "energy_over_that_at_3.7_Å_eV": {"rev-vdW-DF2": -0.13, "RPBE": -0.13, "BEEF-vdW": -0.12, "r²SCAN+rVV10": -0.14, "range": "0.02 eV, 15% of their mean size", "signs": "agree"}, "in_rev-vdW-DF2": {"move_off_the_site_Å": 0.02, "height_over_the_clean_face's_outermost_atoms_Å": -1.81, "nearest_neighbours_Å": {"Rh": [2.62, 2.62, 2.62, 2.62, 2.68, 2.68, 2.68, 2.68, 2.69, 2.69, 2.69, 2.69]}, "bader_charge_e": 0.27, "largest_move_of_a_film_atom_Å": 0.01, "it_and_its_neighbours_Å": "Ru 0.00 0.00 -1.81; Rh -1.90 0.00 -0.01; Rh 0.00 -1.90 -0.01; Rh 0.00 1.90 -0.01; Rh 1.90 0.00 -0.01; Rh -1.89 -1.89 -1.83; Rh 1.89 -1.89 -1.83; Rh -1.89 1.89 -1.83; Rh 1.89 1.89 -1.83; Rh 0.00 -1.89 -3.73; Rh 1.89 0.00 -3.73; Rh -1.89 0.00 -3.73; Rh 0.00 1.89 -3.73"}}, {"site_under_the_outermost_atoms_Å": 3.7, "the_guest_lies": "in the site", "formation_energy_eV": {"rev-vdW-DF2": 0.06, "RPBE": 0.07, "BEEF-vdW": 0.07, "r²SCAN+rVV10": 0.07, "range": "0.01 eV, of values near zero", "signs": "agree"}, "in_rev-vdW-DF2": {"move_off_the_site_Å": 0.01, "height_over_the_clean_face's_outermost_atoms_Å": -3.74, "nearest_neighbours_Å": {"Rh": [2.68, 2.68, 2.68, 2.68, 2.68, 2.68, 2.68, 2.68, 2.69, 2.69, 2.69, 2.69]}, "bader_charge_e": 0.21, "largest_move_of_a_film_atom_Å": 0.02, "it_and_its_neighbours_Å": "Ru 0.00 0.00 -3.74; Rh 1.90 1.90 -3.73; Rh 1.90 -1.90 -3.73; Rh -1.90 1.90 -3.73; Rh -1.90 -1.90 -3.73; Rh 0.00 1.89 -1.84; Rh 1.89 0.00 -1.84; Rh -1.89 0.00 -1.84; Rh 0.00 -1.89 -1.84; Rh 1.90 0.00 -5.65; Rh 0.00 -1.90 -5.65; Rh 0.00 1.90 -5.65; Rh -1.90 0.00 -5.65"}}], "run_times": ["rev-vdW-DF2 single points on a crystal at several volumes in VASP, 2 runs (1 to 2 atoms): 361 to 370 s each on 16 vCPUs (AMD EPYC).", "RPBE single points on a crystal at several volumes in VASP, 2 runs (1 to 2 atoms): 28 to 45 s each on 16 vCPUs (AMD EPYC, Intel Xeon).", "BEEF-vdW single points on a crystal at several volumes in VASP, 2 runs (1 to 2 atoms): 242 to 384 s each on 16 vCPUs (AMD EPYC, Intel Xeon).", "r²SCAN+rVV10 single points on a crystal at several volumes in VASP, 2 runs (1 to 2 atoms): 82 to 132 s each on 16 vCPUs (AMD EPYC).", "a search with the learned potential PET-MAD, 4 runs (48 atoms): 38 to 63 s each on 16 vCPUs (AMD EPYC).", "rev-vdW-DF2 relaxation of a slab in VASP, with the learned potential PET-MAD choosing the steps, 5 runs (48 atoms): 521 to 1,220 s each on 16 vCPUs (AMD EPYC, Intel Xeon).", "rev-vdW-DF2 single point on a slab in VASP, with Bader's charges by critic2, 4 runs (48 atoms): 855 to 1,003 s each on 16 vCPUs (AMD EPYC, Intel Xeon).", "RPBE, BEEF-vdW and r²SCAN+rVV10 single points on a slab in VASP, 4 runs (48 atoms): 3,793 to 4,904 s each on 16 vCPUs (AMD EPYC).", "rev-vdW-DF2 test for spin in VASP, 4 runs (48 atoms): 1,191 to 4,755 s each on 16 vCPUs (AMD EPYC, Intel Xeon)."]}